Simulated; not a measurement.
{"formula": "KSbO3", "space_group": "R-3", "property": "orbital make-up of the electronic states", "method": {"name": "r²SCAN, with Löwdin's projections of the states", "program": "our DFT code", "known_error": "In our tests on 61 crystals, our DFT code and VASP agreed within 0.05 eV on a centre and 1 point on a share nine times in ten, but another choice of orbitals often changes a share by 10 to 60% of itself, and typically moves a centre by 0.1 eV, or by 0.3 for an early metal's d and 0.7 for a metal's p."}, "notes": ["Our DFT code projects the states on free atoms' orbitals, made orthogonal by Löwdin's method, and our own script averages over energy, so counts and shares are approximate.", "A shell's centre is the mean energy of the middle 80% of its filled states, over all its element's atoms, and its marks are the means around their 10% and 90% points. Its count includes its share of the bonds, so a formally empty shell has one too.", "What a shell has below the lowest energy that is counted, as in the 2s bands of N, O and F, is left out, so its count can be short.", "Energies are from the valence-band top, and states are counted down to −12 eV, or −17 for K 3p and Sb 5s. A shell may have gaps between its marks, so its centre is a mean and needn't be a level. Weight in a distant band can pull a mark far out, and the centre too.", "The shares of the highest filled and the lowest empty state are means over any states that are degenerate with them. Those within 0.3 eV can differ, since a flatter band nearby can outweigh that state.", "These states are calculated without spin–orbit coupling, which would split Sb 5p.", "The remaining notes are on the crystal's structure and ground state.", "A real form can lie above another if it is made at high pressure or temperature. DFT can also misrank two forms, as r²SCAN puts rutile above anatase, and hcp Co above bcc.", "The gap in r²SCAN is typically 20 to 30% too narrow, by our tests."], "caution": "Some of these results are doubtful; see the notes after them.", "values": {"filled_shells": {"K 3p": {"electrons_per_atom": 6.0, "centre_eV": -10.9, "lower_mark_eV": -11.3, "upper_mark_eV": -10.7}, "Sb 5s": {"electrons_per_atom": 0.7, "centre_eV": -7.12, "lower_mark_eV": -8.4, "upper_mark_eV": -5.6}, "Sb 5p": {"electrons_per_atom": 1.1, "centre_eV": -3.63, "lower_mark_eV": -4.7, "upper_mark_eV": -2.3}, "O 2p": {"electrons_per_atom": 5.1, "centre_eV": -1.52, "lower_mark_eV": -4.8, "upper_mark_eV": -0.1}}, "shares_within_0.3_eV_of_the_valence_band_top_percent": {"O 2p": 97, "the rest": 2}, "shares_within_0.3_eV_of_the_conduction_band_bottom_percent": {"Sb 5s": 26, "O 2p": 26, "the rest": 48}, "shares_of_the_highest_filled_state_percent": {"O 2p": 98, "the rest": 2}, "shares_of_the_lowest_empty_state_percent": {"Sb 5s": 25, "O 2p": 23, "the rest": 53}}, "structure": {"cell": {"a": 5.397, "c": 18.313}, "sites": [["K", "6c", 0, 0, 0.1416], ["Sb", "6c", 0, 0, 0.336], ["O", "18f", 0.0049, 0.4, 0.9379]], "relaxed_in": "r²SCAN", "starting_structure": "a calculated one from the Materials Project"}, "ground_state": {"method": "r²SCAN", "program": "our DFT code", "energy_above_hull_meV_per_atom": 6, "magnetic_order": "none"}, "notes_on_the_results": {"notes": ["The highest energy at which K 3p holds most of the states is −10.58 eV, and the next band begins 1.80 eV above that.", "The rest of the states lies in shells that aren't named, such as most elements' outer s, or in no orbital, as between the atoms. At the conduction-band bottom it is so large that the named shells are a poor description. Most metals' empty p shells aren't projected on, so their neighbours' counts and shares take in part of that weight.", "The remaining notes are on the crystal's structure and ground state.", "The crystal lies 6 meV per atom above another structure of this formula, a measured one (COD 1011292) in space group Pn-3."]}, "run_times": {"this_property": ["Our DFT code, r²SCAN single point with density of states (10 atoms, 6×6×6 k-mesh, 12×12×12 k-mesh for the density of states): 14 s on 16 vCPUs (AMD EPYC)."]}}